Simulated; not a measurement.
{"formula": "Sc2Fe3Ge4", "space_group": "Fmmm", "property": "magnetic ground state among collinear orders", "method": {"name": "r²SCAN", "program": "dft", "known_error": "On metals of V to Ni other than oxides and halides in our tests, it told rightly whether a magnet has a net moment or is an antiferromagnet in 82 of 96, made strong magnets' net moments 14% too large on average, and gave moments to 13 of 22 that have no magnetic order. Its competing phases and elements may have used any of our builds. Put on one zero, their energies agreed within 0.13 meV per atom in nine of ten, but about one magnetic run in fifty ended in another state."}, "notes": ["The moments are spins alone, and a site's is that within a sphere whose radius is about 0.4 of its atom's shortest bond.", "A label such as Fe1 counts that element's sites, in the structure's order.", "The polarisation is averaged over about 0.1 eV.", "Moments that are too large can reverse the polarisation's sign, as they do in iron.", "r²SCAN puts the magnetic metals Cr, Fe and Co too low in energy beside many of their compounds, so one that has been made can seem unstable, most of all where that element is among its competing phases.", "In our tests r²SCAN made most magnetic metals' net moments too large, a few by over half. A weak moment can be several times too large, and even a large one may not be real."], "caution": "Some of these results are doubtful; see the notes after them.", "values": {"magnetic_order": "ferromagnetic", "kind_of_order_is_decided_in_this_method": true, "net_moment_μB_per_formula_unit": 6.41, "magnetisation_T": 0.54, "site_moments_μB": {"Sc": -0.23, "Fe1": 2.65, "Fe2": 2.48, "Ge": -0.03}, "spin_polarisation_at_fermi_level_percent": 21, "list_of_orders": [{"order": "parallel spins", "energy_meV_per_magnetic_atom": 0}, {"order": "spins opposed in none of the Fe2–Fe2 pairs at 2.56 Å, none of the Fe1–Fe2 pairs at 2.59 Å and all of the Fe2–Fe2 pairs at 6.06 Å", "energy_meV_per_magnetic_atom": 9.7}, {"order": "spins opposed in none of the Fe2–Fe2 pairs at 2.56 Å, half of the Fe1–Fe2 pairs at 2.59 Å and none of the Fe2–Fe2 pairs at 6.06 Å", "energy_meV_per_magnetic_atom": 142}, {"order": "spins opposed in all of the Fe2–Fe2 pairs at 2.56 Å, half of the Fe1–Fe2 pairs at 2.59 Å and all of the Fe2–Fe2 pairs at 6.06 Å", "energy_meV_per_magnetic_atom": 281}]}, "structure": {"cell": {"a": 5.112, "b": 9.008, "c": 12.126}, "sites": [["Sc", "8i", 0, 0, 0.3629], ["Fe", "4a", 0, 0, 0], ["Fe", "8e", 0.25, 0.25, 0], ["Ge", "16m", 0, 0.164, 0.1627]], "relaxed_in": "r²SCAN", "starting_structure": "a calculated one from the Alexandria database"}, "ground_state": {"method": "r²SCAN", "program": "dft", "energy_above_hull_meV_per_atom": 101}, "notes_on_the_results": {"notes": ["By their coarse meshes of k-points, the list's energies can be several meV off.", "This is the lowest state found from 12 collinear starts. The list's distances and energies, per Fe, are from rougher runs with fewer k-points, on the structure relaxed from parallel spins. With the two compared states relaxed and with the full k-points, the best other state lies 10.5 meV per Fe higher. The list leaves out further states, from +160 up."]}}